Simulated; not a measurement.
{"formula": "SrMgRh4", "space_group": "F-43m", "property": "band gap", "method": {"name": "HSE06, without phonons or spin–orbit coupling", "program": "dft", "known_error": "In our tests HSE06 closed several narrow gaps, of up to 0.3 eV, and an optical one of 0.75 eV. A zero can also be false where the real crystal has a lower symmetry."}, "structure": {"cell": {"a": 7.484}, "sites": [["Sr", "4a", 0, 0, 0], ["Mg", "4c", 0.25, 0.25, 0.25], ["Rh", "16e", 0.6244, 0.6244, 0.6244]], "relaxed_in": "r²SCAN", "starting_structure": "a calculated one from the Alexandria database"}, "values": {"band_gap_eV": 0.0}, "ground_state": {"method": "r²SCAN", "program": "dft", "energy_above_hull_meV_per_atom": 94, "band_gap_eV": 0.0, "magnetic_order": "none"}, "run_times": {"this_property": ["HSE06 single point with band energies (6 atoms, 5×5×5 k-mesh, bands at 5 k-points): 16 s on 16 vCPUs (AMD EPYC)."]}}